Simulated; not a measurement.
{"series": "Adatoms at a close-packed step of Ni(100)", "what_changes": "the adatom", "about": "These values are gathered from the members' own records, and the series may have further members that aren't given here. A pair of members is compared in the methods that have both. The methods disagree on it if two put it in opposite orders, each by more than any stated margin, and it's otherwise too close to tell if one is within that margin. Signs are counted likewise. A percentage is null where the mean size is within the margin. Agreement between methods doesn't show that they're right.", "quantities": [{"quantity": "barrier for hopping along the step's foot, in eV", "methods_and_checks": ["Plane-wave PAW in the DFT code. Sites and paths were searched on a learned potential that was corrected to each member's first method, and were converged in every semilocal one, while any hybrid's values are single points. The steps lie only four to six rows apart, and wider terraces weren't tried. That, the slab's thinness and its k-mesh can each move a small value by a large part of itself. A barrier for hopping is the highest saddle on the lowest route that was found from the adatom's lowest site to a copy of it, less that site's energy. Against 5 measured barriers along steps, r²SCAN+rVV10's median error is 35% (0.27 eV), and against 10 measured Ehrlich–Schwoebel barriers it is 0.15 eV (120% of their mean size), with 0.68 eV the worst. PBEsol's are 39% and 136%, and RPBE's 30% and 98%. Always guessing the median measured value would err by 18% and 0.05 eV (44%), so both miss our marks. It was noticed afterwards that one measured descent probably counts from a trap at the step's brink. Counted so, r²SCAN+rVV10's median error falls to 0.10 eV (85%), which still misses. Real steps have kinks, at which descent can be easier."], "members": [{"member": "Mg", "RPBE": 0.195, "r²SCAN+rVV10": 0.249}, {"member": "Al", "RPBE": 0.404, "r²SCAN+rVV10": 0.484}, {"member": "Ti", "RPBE": 0.377, "r²SCAN+rVV10": 0.377}, {"member": "Cr", "RPBE": 0.264, "r²SCAN+rVV10": 0.249}, {"member": "Mn", "RPBE": 0.293, "r²SCAN+rVV10": 0.365}, {"member": "Fe", "RPBE": 0.411, "r²SCAN+rVV10": 0.469}, {"member": "Co", "RPBE": 0.443, "r²SCAN+rVV10": 0.493}, {"member": "Ni", "RPBE": 0.404, "r²SCAN+rVV10": 0.515}, {"member": "Cu", "RPBE": 0.292, "r²SCAN+rVV10": 0.403}, {"member": "Zn", "RPBE": 0.26, "r²SCAN+rVV10": 0.375}, {"member": "Zr", "note": "Its own record lists a doubt, and the adatom is only metastable on the surface.", "RPBE": 0.297, "r²SCAN+rVV10": 0.284}, {"member": "Nb", "note": "Its own record lists a doubt, and the adatom is only metastable on the surface.", "RPBE": 0.45, "r²SCAN+rVV10": 0.449}, {"member": "Ru", "note": "Its own record lists a doubt, and the adatom is only metastable on the surface.", "RPBE": 0.442, "r²SCAN+rVV10": 0.489}, {"member": "Rh", "RPBE": 0.445, "r²SCAN+rVV10": 0.559}, {"member": "Pd", "RPBE": 0.299, "r²SCAN+rVV10": 0.396}, {"member": "Ag", "RPBE": 0.162, "r²SCAN+rVV10": 0.244}, {"member": "In", "RPBE": 0.181, "r²SCAN+rVV10": 0.27}, {"member": "Sn", "RPBE": 0.272, "r²SCAN+rVV10": 0.385}, {"member": "Sb", "RPBE": 0.36, "r²SCAN+rVV10": 0.475}, {"member": "Hf", "note": "Its own record lists a doubt, and the adatom is only metastable on the surface.", "RPBE": 0.346, "r²SCAN+rVV10": 0.347}, {"member": "Ta", "note": "Its own record lists a doubt, and the adatom is only metastable on the surface.", "RPBE": 0.505, "r²SCAN+rVV10": 0.505}, {"member": "Ir", "note": "Its own record lists a doubt, and the adatom is only metastable on the surface.", "RPBE": 0.538, "r²SCAN+rVV10": 0.638}, {"member": "Pt", "note": "Its own record lists a doubt.", "r²SCAN+rVV10": 0.523}, {"member": "Au", "RPBE": 0.208, "r²SCAN+rVV10": 0.287}, {"member": "Bi", "RPBE": 0.278, "r²SCAN+rVV10": 0.384}], "agreement": {"margin": 0.02, "RPBE against r²SCAN+rVV10": {"on_each_member's_sign": {"agree": 24, "disagree": 0}, "on_each_pair's_order": {"agree": 203, "disagree": 16, "too_close_to_tell": 57}, "mean_difference": -0.0652, "mean_absolute_difference_as_percent_of_the_mean_size": 16.7, "mean_absolute_difference_in_changes_between_members_as_percent_of_their_mean_size": 42.6}}}, {"quantity": "Ehrlich–Schwoebel barrier, by a hop, in eV", "methods_and_checks": ["Plane-wave PAW in the DFT code. Sites and paths were searched on a learned potential that was corrected to each member's first method, and were converged in every semilocal one, while any hybrid's values are single points. The steps lie only four to six rows apart, and wider terraces weren't tried. That, the slab's thinness and its k-mesh can each move a small value by a large part of itself. An Ehrlich–Schwoebel barrier is the descent's saddle less that of the terrace's hop. Against 5 measured barriers along steps, r²SCAN+rVV10's median error is 35% (0.27 eV), and against 10 measured Ehrlich–Schwoebel barriers it is 0.15 eV (120% of their mean size), with 0.68 eV the worst. PBEsol's are 39% and 136%, and RPBE's 30% and 98%. Always guessing the median measured value would err by 18% and 0.05 eV (44%), so both miss our marks. It was noticed afterwards that one measured descent probably counts from a trap at the step's brink. Counted so, r²SCAN+rVV10's median error falls to 0.10 eV (85%), which still misses. Real steps have kinks, at which descent can be easier."], "members": [{"member": "Mg", "RPBE": 0.331, "r²SCAN+rVV10": 0.631}, {"member": "Al", "RPBE": 0.302, "r²SCAN+rVV10": 0.536}, {"member": "Ti", "RPBE": 0.718, "r²SCAN+rVV10": 1.008}, {"member": "Cr", "RPBE": 0.328, "r²SCAN+rVV10": 0.547}, {"member": "Mn", "RPBE": 0.388, "r²SCAN+rVV10": 0.726}, {"member": "Fe", "RPBE": 0.41, "r²SCAN+rVV10": 0.734}, {"member": "Co", "RPBE": 0.282, "r²SCAN+rVV10": 0.608}, {"member": "Ni", "RPBE": 0.268, "r²SCAN+rVV10": 0.57}, {"member": "Cu", "RPBE": 0.183, "r²SCAN+rVV10": 0.482}, {"member": "Zn", "RPBE": 0.129, "r²SCAN+rVV10": 0.405}, {"member": "Zr", "note": "Its own record lists a doubt, and the adatom is only metastable on the surface.", "RPBE": 0.874, "r²SCAN+rVV10": 1.145}, {"member": "Nb", "note": "Its own record lists a doubt, and the adatom is only metastable on the surface.", "RPBE": 0.93, "r²SCAN+rVV10": 1.135}, {"member": "Ru", "note": "Its own record lists a doubt, and the adatom is only metastable on the surface.", "RPBE": 0.457, "r²SCAN+rVV10": 0.805}, {"member": "Rh", "RPBE": 0.373, "r²SCAN+rVV10": 0.693}, {"member": "Pd", "RPBE": 0.279, "r²SCAN+rVV10": 0.569}, {"member": "Ag", "RPBE": 0.155, "r²SCAN+rVV10": 0.455}, {"member": "In", "RPBE": 0.215, "r²SCAN+rVV10": 0.452}, {"member": "Sn", "RPBE": 0.353, "r²SCAN+rVV10": 0.592}, {"member": "Sb", "RPBE": 0.38, "r²SCAN+rVV10": 0.634}, {"member": "Hf", "note": "Its own record lists a doubt, and the adatom is only metastable on the surface.", "RPBE": 0.887, "r²SCAN+rVV10": 1.198}, {"member": "Ta", "note": "Its own record lists a doubt, and the adatom is only metastable on the surface.", "RPBE": 1.034, "r²SCAN+rVV10": 1.305}, {"member": "Ir", "note": "Its own record lists a doubt, and the adatom is only metastable on the surface.", "RPBE": 0.383, "r²SCAN+rVV10": 0.767}, {"member": "Pt", "note": "Its own record lists a doubt.", "RPBE": 0.216, "r²SCAN+rVV10": 0.563}, {"member": "Au", "RPBE": 0.052, "r²SCAN+rVV10": 0.368}, {"member": "Bi", "RPBE": 0.395, "r²SCAN+rVV10": 0.656}], "agreement": {"margin": 0.02, "r²SCAN+rVV10 against RPBE": {"on_each_member's_sign": {"agree": 25, "disagree": 0}, "on_each_pair's_order": {"agree": 262, "disagree": 11, "too_close_to_tell": 27}, "mean_difference": 0.29, "mean_absolute_difference_as_percent_of_the_mean_size": 70.4, "mean_absolute_difference_in_changes_between_members_as_percent_of_their_mean_size": 18.1}}}, {"quantity": "Ehrlich–Schwoebel barrier, by exchange, in eV", "methods_and_checks": ["Plane-wave PAW in the DFT code. Sites and paths were searched on a learned potential that was corrected to each member's first method, and were converged in every semilocal one, while any hybrid's values are single points. The steps lie only four to six rows apart, and wider terraces weren't tried. That, the slab's thinness and its k-mesh can each move a small value by a large part of itself. An Ehrlich–Schwoebel barrier is the descent's saddle less that of the terrace's hop. Against 5 measured barriers along steps, r²SCAN+rVV10's median error is 35% (0.27 eV), and against 10 measured Ehrlich–Schwoebel barriers it is 0.15 eV (120% of their mean size), with 0.68 eV the worst. PBEsol's are 39% and 136%, and RPBE's 30% and 98%. Always guessing the median measured value would err by 18% and 0.05 eV (44%), so both miss our marks. It was noticed afterwards that one measured descent probably counts from a trap at the step's brink. Counted so, r²SCAN+rVV10's median error falls to 0.10 eV (85%), which still misses. Real steps have kinks, at which descent can be easier."], "members": [{"member": "Mg", "RPBE": 0.638, "r²SCAN+rVV10": 0.907}, {"member": "Al", "RPBE": 0.091, "r²SCAN+rVV10": 0.34}, {"member": "Ti", "RPBE": 0.0, "r²SCAN+rVV10": 0.353}, {"member": "Cr", "RPBE": 0.336, "r²SCAN+rVV10": 0.63}, {"member": "Mn", "RPBE": 0.395, "r²SCAN+rVV10": 0.66}, {"member": "Fe", "RPBE": 0.072, "r²SCAN+rVV10": 0.293}, {"member": "Co", "RPBE": 0.003, "r²SCAN+rVV10": 0.283}, {"member": "Ni", "RPBE": 0.113, "r²SCAN+rVV10": 0.242}, {"member": "Cu", "RPBE": 0.45, "r²SCAN+rVV10": 0.5}, {"member": "Zn", "RPBE": 0.557, "r²SCAN+rVV10": 0.628}, {"member": "Zr", "note": "Its own record lists a doubt, and the adatom is only metastable on the surface.", "RPBE": 0.069, "r²SCAN+rVV10": 0.393}, {"member": "Nb", "note": "Its own record lists a doubt, and the adatom is only metastable on the surface.", "RPBE": -0.349, "r²SCAN+rVV10": 0.008}, {"member": "Ru", "note": "Its own record lists a doubt, and the adatom is only metastable on the surface.", "RPBE": -0.131, "r²SCAN+rVV10": 0.093}, {"member": "Rh", "RPBE": -0.096, "r²SCAN+rVV10": -0.002}, {"member": "Pd", "RPBE": 0.241, "r²SCAN+rVV10": 0.222}, {"member": "Ag", "RPBE": 0.723, "r²SCAN+rVV10": 0.774}, {"member": "In", "RPBE": 0.739, "r²SCAN+rVV10": 0.827}, {"member": "Sn", "RPBE": 0.456, "r²SCAN+rVV10": 0.581}, {"member": "Sb", "RPBE": 0.205, "r²SCAN+rVV10": 0.319}, {"member": "Hf", "note": "Its own record lists a doubt, and the adatom is only metastable on the surface.", "RPBE": 0.01, "r²SCAN+rVV10": 0.32}, {"member": "Ta", "note": "Its own record lists a doubt, and the adatom is only metastable on the surface.", "RPBE": -0.461, "r²SCAN+rVV10": -0.132}, {"member": "Ir", "note": "Its own record lists a doubt, and the adatom is only metastable on the surface.", "RPBE": -0.399, "r²SCAN+rVV10": -0.27}, {"member": "Pt", "note": "Its own record lists a doubt.", "RPBE": -0.103, "r²SCAN+rVV10": -0.157}, {"member": "Au", "RPBE": 0.502, "r²SCAN+rVV10": 0.464}, {"member": "Bi", "RPBE": 0.372, "r²SCAN+rVV10": 0.492}], "agreement": {"margin": 0.02, "r²SCAN+rVV10 against RPBE": {"on_each_member's_sign": {"agree": 19, "disagree": 1, "too_close_to_tell": 5}, "on_each_pair's_order": {"agree": 247, "disagree": 37, "too_close_to_tell": 16}, "mean_difference": 0.173, "mean_absolute_difference_as_percent_of_the_mean_size": 60.7, "mean_absolute_difference_in_changes_between_members_as_percent_of_their_mean_size": 37.6}}}, {"quantity": "energy at the step's foot, from the terrace, in eV", "methods_and_checks": ["Plane-wave PAW in the DFT code. Sites and paths were searched on a learned potential that was corrected to each member's first method, and were converged in every semilocal one, while any hybrid's values are single points. The steps lie only four to six rows apart, and wider terraces weren't tried. That, the slab's thinness and its k-mesh can each move a small value by a large part of itself. It is negative where the step's foot binds the adatom more strongly than the terrace does. It wasn't checked against measurements."], "members": [{"member": "Mg", "RPBE": -0.451, "r²SCAN+rVV10": -0.385}, {"member": "Al", "RPBE": -0.489, "r²SCAN+rVV10": -0.448}, {"member": "Ti", "RPBE": -0.469, "r²SCAN+rVV10": -0.441}, {"member": "Cr", "RPBE": -0.444, "r²SCAN+rVV10": -0.431}, {"member": "Mn", "RPBE": -0.427, "r²SCAN+rVV10": -0.391}, {"member": "Fe", "RPBE": -0.359, "r²SCAN+rVV10": -0.372}, {"member": "Co", "RPBE": -0.337, "r²SCAN+rVV10": -0.332}, {"member": "Ni", "RPBE": -0.352, "r²SCAN+rVV10": -0.385}, {"member": "Cu", "RPBE": -0.323, "r²SCAN+rVV10": -0.359}, {"member": "Zn", "RPBE": -0.316, "r²SCAN+rVV10": -0.318}, {"member": "Zr", "note": "Its own record lists a doubt, and the adatom is only metastable on the surface.", "RPBE": -0.589, "r²SCAN+rVV10": -0.572}, {"member": "Nb", "note": "Its own record lists a doubt, and the adatom is only metastable on the surface.", "RPBE": -0.539, "r²SCAN+rVV10": -0.478}, {"member": "Ru", "note": "Its own record lists a doubt, and the adatom is only metastable on the surface.", "RPBE": -0.368, "r²SCAN+rVV10": -0.377}, {"member": "Rh", "RPBE": -0.365, "r²SCAN+rVV10": -0.375}, {"member": "Pd", "RPBE": -0.293, "r²SCAN+rVV10": -0.376}, {"member": "Ag", "RPBE": -0.246, "r²SCAN+rVV10": -0.29}, {"member": "In", "RPBE": -0.308, "r²SCAN+rVV10": -0.37}, {"member": "Sn", "RPBE": -0.309, "r²SCAN+rVV10": -0.377}, {"member": "Sb", "RPBE": -0.203, "r²SCAN+rVV10": -0.245}, {"member": "Hf", "note": "Its own record lists a doubt, and the adatom is only metastable on the surface.", "RPBE": -0.614, "r²SCAN+rVV10": -0.623}, {"member": "Ta", "note": "Its own record lists a doubt, and the adatom is only metastable on the surface.", "RPBE": -0.602, "r²SCAN+rVV10": -0.564}, {"member": "Ir", "note": "Its own record lists a doubt, and the adatom is only metastable on the surface.", "RPBE": -0.366, "r²SCAN+rVV10": -0.383}, {"member": "Pt", "note": "Its own record lists a doubt.", "r²SCAN+rVV10": -0.416}, {"member": "Au", "RPBE": -0.206, "r²SCAN+rVV10": -0.242}, {"member": "Bi", "RPBE": -0.198, "r²SCAN+rVV10": -0.219}], "agreement": {"margin": 0.02, "RPBE against r²SCAN+rVV10": {"on_each_member's_sign": {"agree": 24, "disagree": 0}, "on_each_pair's_order": {"agree": 205, "disagree": 4, "too_close_to_tell": 67}, "mean_difference": 0.0075, "mean_absolute_difference_as_percent_of_the_mean_size": 8.4, "mean_absolute_difference_in_changes_between_members_as_percent_of_their_mean_size": 42.5}}}, {"quantity": "adsorption energy at the step's foot, in eV", "methods_and_checks": ["Plane-wave PAW in the DFT code. Sites and paths were searched on a learned potential that was corrected to each member's first method, and were converged in every semilocal one, while any hybrid's values are single points. The steps lie only four to six rows apart, and wider terraces weren't tried. That, the slab's thinness and its k-mesh can each move a small value by a large part of itself. An adsorption energy is from the clean slab and the free atom, and is negative where the atom binds. Against 26 measured adsorption energies of metal atoms, nearly all on metals, r²SCAN+rVV10's median error is 26% (0.53 eV; always guessing the measured median gives 15%), and it binds too strongly in 21. That misses our mark of 10%."], "members": [{"member": "Mg", "RPBE": -2.402, "r²SCAN+rVV10": -3.066}, {"member": "Al", "RPBE": -4.373, "r²SCAN+rVV10": -5.109}, {"member": "Ti", "RPBE": -5.713, "r²SCAN+rVV10": -5.764}, {"member": "Cr", "RPBE": -3.034, "r²SCAN+rVV10": -3.425}, {"member": "Mn", "RPBE": -3.576, "r²SCAN+rVV10": -4.21}, {"member": "Fe", "RPBE": -4.227, "r²SCAN+rVV10": -4.903}, {"member": "Co", "RPBE": -3.907, "r²SCAN+rVV10": -4.545}, {"member": "Ni", "RPBE": -3.874, "r²SCAN+rVV10": -4.54}, {"member": "Cu", "RPBE": -3.1, "r²SCAN+rVV10": -4.065}, {"member": "Zn", "RPBE": -1.644, "r²SCAN+rVV10": -2.562}, {"member": "Zr", "note": "Its own record lists a doubt, and the adatom is only metastable on the surface.", "RPBE": -6.805, "r²SCAN+rVV10": -7.131}, {"member": "Nb", "note": "Its own record lists a doubt, and the adatom is only metastable on the surface.", "RPBE": -6.216, "r²SCAN+rVV10": -6.434}, {"member": "Ru", "note": "Its own record lists a doubt, and the adatom is only metastable on the surface.", "RPBE": -4.927, "r²SCAN+rVV10": -5.705}, {"member": "Rh", "RPBE": -4.617, "r²SCAN+rVV10": -5.363}, {"member": "Pd", "RPBE": -3.372, "r²SCAN+rVV10": -4.644}, {"member": "Ag", "RPBE": -2.375, "r²SCAN+rVV10": -3.359}, {"member": "In", "RPBE": -3.15, "r²SCAN+rVV10": -4.088}, {"member": "Sn", "RPBE": -4.32, "r²SCAN+rVV10": -5.251}, {"member": "Sb", "RPBE": -4.194, "r²SCAN+rVV10": -5.041}, {"member": "Hf", "note": "Its own record lists a doubt, and the adatom is only metastable on the surface.", "RPBE": -6.88, "r²SCAN+rVV10": -7.631}, {"member": "Ta", "note": "Its own record lists a doubt, and the adatom is only metastable on the surface.", "RPBE": -7.183, "r²SCAN+rVV10": -7.772}, {"member": "Ir", "note": "Its own record lists a doubt, and the adatom is only metastable on the surface.", "RPBE": -5.653, "r²SCAN+rVV10": -6.595}, {"member": "Pt", "note": "Its own record lists a doubt.", "r²SCAN+rVV10": -6.249}, {"member": "Au", "RPBE": -3.023, "r²SCAN+rVV10": -4.223}, {"member": "Bi", "RPBE": -3.796, "r²SCAN+rVV10": -4.537}], "agreement": {"margin": 0.02, "RPBE against r²SCAN+rVV10": {"on_each_member's_sign": {"agree": 24, "disagree": 0}, "on_each_pair's_order": {"agree": 260, "disagree": 11, "too_close_to_tell": 5}, "mean_difference": 0.733, "mean_absolute_difference_as_percent_of_the_mean_size": 14.7, "mean_absolute_difference_in_changes_between_members_as_percent_of_their_mean_size": 20.1}}}]}